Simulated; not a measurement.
{"formula": "Ti4Cu3Ga2", "space_group": "C2/m", "property": "altermagnetism and spin splitting", "method": {"name": "r²SCAN", "program": "dft", "known_error": "Its classing of a given order agreed with a second analysis for all 137 antiferromagnets in our tests, so it is as sure as the calculated order and structure."}, "notes": ["In the calculated order, spins are parallel out to 3.81 Å, and opposed in all of the Ti2–Ti2 pairs at 3.84 Å and in all of the Ti1–Ti2 pairs at 3.85 Å. An element's sites are numbered as they come in the structure. The real crystal's pattern can be another.", "The remaining notes are on the crystal's structure and ground state.", "r²SCAN can give a metal moments that are too large, or that the real one lacks, and can choose the wrong order."], "values": {"is_altermagnet": false, "largest_spin_moment_within_a_sphere_μB": 0.74}, "structure": {"cell": {"a": 8.752, "b": 4.067, "c": 7.977, "beta": 112.82}, "sites": [["Ti", "4i", 0.0272, 0, 0.3414], ["Ti", "4i", 0.3426, 0, 0.1132], ["Cu", "2a", 0, 0, 0], ["Cu", "4i", 0.3479, 0, 0.4465], ["Ga", "4i", 0.3071, 0, 0.7524]], "relaxed_in": "r²SCAN", "starting_structure": "a calculated one from the Alexandria database"}, "ground_state": {"method": "r²SCAN", "program": "dft", "energy_above_hull_meV_per_atom": 49, "magnetic_order": "antiferromagnetic"}, "notes_on_the_results": {"notes": ["It isn't an altermagnet, since a translation takes one spin's atoms to the other's, which makes the two spins' bands the same at every k-point. None of the orders that were searched is one."]}}